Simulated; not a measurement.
{"material": "rutile TiO₂ with 1 Pb for Ti and 2 F for O in 16 formula units, in the lowest arrangement found, stress-free", "wanted": "its energy against competing phases", "series": ["rutile TiO₂ with 1 M for Ti and 2 F for O in 16 formula units, in the lowest arrangement found, stress-free: M changes", "rutile TiO₂ with 1 Pb for Ti in 16 formula units, made neutral, in the lowest arrangement found, stress-free: what makes it neutral changes", "rutile TiO₂ with n times 1 Pb for Ti and 2 F for O, in the lowest arrangement found, stress-free: the share changes"], "method": "Plane-wave PAW DFT in VASP 6.6.1 (a patched build, r10), at 0 K and without spin, in a neutral periodic cell, Ti₁₅PbO₃₀F₂. It has a cutoff of 600 eV, mostly the GW potentials, a correction for Pulay stress, and 8 k-points, moved a quarter of a step off Γ. The learned potential PET-MAD relaxed all 88 distinct arrangements of the added and missing atoms. It then searched for distortions from 222 shaken starts, and PBEsol relaxed its lowest 6 minima and went on from the lowest. The arrangements had two searches, of which the second and longer favoured symmetric ones, and replaced the first only if PBEsol put it 3 meV per formula unit lower. Each functional relaxed the atoms and the lattice itself, and went on downhill wherever a vibration at Γ was unstable, alone or with a strain, whose stiffness was taken from the learned potential. So only distortions with this cell's period were tried. Each other phase has its own search and relaxations, in a cell and on a k-mesh of its own. The α-PbO₂-type cell had no test of its vibrations in DFT. HSE06's energies are for the r²SCAN+rVV10 structures, as PBEsol's on a fine k-mesh plus the hybrid's change from it on a coarse one.", "definitions": "A formula unit is that of the undoped host, TiO₂, with its share of any added or missing atoms. Energies have no zero-point or thermal part, and no surfaces. A cell's framework is the bonds of the cations on Ti's sites, up to 1.3 times each one's mean length. The cell counts as its phase while it keeps most of the ideal framework's bonds, gains few others, and keeps roughly its shape, so it may be tilted, distorted, or rebuilt around a dopant. Coordinations are Hoppe's effective ones.", "known_errors": ["Against measurements, where the first method is judged by marks that were set beforehand.", "The enthalpy from undoped rutile to anatase, brookite and α-PbO₂-type TiO₂, in r²SCAN+rVV10, PBEsol, the LDA and HSE06: 3 changes are off by 169%, 287%, 240% and 305% of their mean size (mark 50%); the sign is right in 0, 0, 0 and 0 of 3 (mark 100%). That misses.", "Every method here puts undoped anatase, brookite and α-PbO₂-type TiO₂ below rutile, though all three are measured to lie above it.", "In four cases, finer k-meshes moved these energies by up to 1.5 meV per formula unit (6% of that difference), and HSE06's by up to 4 meV (1% of that one).", "A doped cell is one arrangement, and not an average over them. So the arrangement, and the cell's shape, can decide the sign of a change, and of a trend with the share.", "The learned potential slightly favours polar forms. Of the first 135 cells that were searched again from another seed, two ended lower, by 1 and 4 meV per formula unit. "], "the anatase phase's energy over the rutile one's, in meV per formula unit": {"r²SCAN+rVV10": -70.2, "PBEsol": -121.4, "LDA": -92.3, "HSE06": -170.7, "methods_agree_on_the_sign": "yes"}, "the α-PbO₂-type phase's energy over the rutile one's, in meV per formula unit": {"r²SCAN+rVV10": -36.4, "PBEsol": -25.7, "LDA": -35.3, "HSE06": -16.9, "methods_agree_on_the_sign": "yes"}, "changes": {"from": "rutile TiO₂, stress-free", "the anatase phase's energy over the rutile one's, in meV per formula unit": {"r²SCAN+rVV10": -65.9, "PBEsol": -58.6, "LDA": -57.7, "HSE06": -79.4, "methods_agree_on_the_sign": "yes"}, "the α-PbO₂-type phase's energy over the rutile one's, in meV per formula unit": {"r²SCAN+rVV10": -9.8, "PBEsol": -3.3, "LDA": -6.8, "HSE06": -10.7, "methods_agree_on_the_sign": "yes"}}, "each_phase_in_r²SCAN+rVV10": {"rutile": {"space_group": "C2", "a_b_c_A": [4.645, 4.645, 3.011], "volume_per_formula_unit_A3": 32.47, "mean_bond_A_and_coordination": {"Ti": [1.945, 5.6], "Pb": [2.326, 6.0]}, "framework's_bonds": {"ideal": 96, "lost": 0, "new": 0}, "largest_shift_from_an_ideal_site_A": 0.39, "HSE06_gap_eV": 1.82}, "anatase": {"space_group": "P-4m2", "a_b_c_A": [3.778, 3.778, 10.045], "volume_per_formula_unit_A3": 35.85, "mean_bond_A_and_coordination": {"Ti": [1.936, 5.8], "Pb": [2.433, 6.0]}, "framework's_bonds": {"ideal": 96, "lost": 2, "new": 0}, "largest_shift_from_an_ideal_site_A": 0.85, "HSE06_gap_eV": 2.94}, "α-PbO₂-type": {"space_group": "P1", "a_b_c_A": [4.597, 5.546, 4.988], "volume_per_formula_unit_A3": 31.78, "mean_bond_A_and_coordination": {"Ti": [1.936, 5.3], "Pb": [2.357, 6.2]}, "framework's_bonds": {"ideal": 96, "lost": 1, "new": 2}, "largest_shift_from_an_ideal_site_A": 0.55, "HSE06_gap_eV": 2.64}}, "notes_on_the_results": {"doubts": ["The α-PbO₂-type cell is partly rebuilt, since its framework has 2 bonds that the ideal phase lacks."]}, "run_times": ["a search with the learned potential PET-MAD, 3 runs (48 atoms): 317 to 520 s each on 16 vCPUs (AMD EPYC, Intel Xeon).", "a search with the learned potential PET-MAD, 3 runs (48 atoms): 317 to 532 s each on 32 vCPUs (AMD EPYC, Intel Xeon).", "PBEsol relaxation in VASP, 18 runs (48 atoms): 96 to 1,311 s each on 32 vCPUs (AMD EPYC, Intel Xeon).", "PBEsol forces on displaced atoms in VASP, 15 runs (48 atoms): 1,871 to 3,618 s each on 32 vCPUs (AMD EPYC, Intel Xeon).", "r²SCAN+rVV10 relaxation in VASP, 4 runs (48 atoms): 447 to 1,930 s each on 32 vCPUs (AMD EPYC, Intel Xeon).", "PBEsol permittivity and Born charges by perturbation theory in VASP, 3 runs (48 atoms): 2,221 to 4,495 s each on 32 vCPUs (AMD EPYC, Intel Xeon).", "r²SCAN+rVV10 forces on displaced atoms in VASP, 13 runs (48 atoms): 1,404 to 3,227 s each on 32 vCPUs (AMD EPYC, Intel Xeon).", "r²SCAN+rVV10 relaxation under constant forces in VASP, 2 runs (48 atoms): 2,493 to 3,465 s each on 32 vCPUs (AMD EPYC, Intel Xeon).", "r²SCAN+rVV10 levels on a fine mesh in VASP (48 atoms): 1,231 s on 32 vCPUs (AMD EPYC).", "PBEsol relaxation under constant forces in VASP, 2 runs (48 atoms): 788 to 1,268 s each on 32 vCPUs (AMD EPYC, Intel Xeon).", "PBEsol levels on a fine mesh in VASP, 4 runs (48 atoms): 908 to 1,689 s each on 32 vCPUs (AMD EPYC, Intel Xeon).", "LDA relaxation in VASP, 3 runs (48 atoms): 387 to 1,204 s each on 32 vCPUs (AMD EPYC, Intel Xeon).", "LDA forces on displaced atoms in VASP, 7 runs (48 atoms): 288 to 3,186 s each on 32 vCPUs (AMD EPYC, Intel Xeon).", "LDA permittivity and Born charges by perturbation theory in VASP (48 atoms): 3,503 s on 32 vCPUs (Intel Xeon).", "LDA relaxation under constant forces in VASP, 2 runs (48 atoms): 488 to 1,339 s each on 32 vCPUs (AMD EPYC, Intel Xeon).", "LDA levels on a fine mesh in VASP (48 atoms): 760 s on 32 vCPUs (Intel Xeon).", "HSE06 single point in VASP, 3 runs (48 atoms): 1,445 to 2,125 s each on 32 vCPUs (AMD EPYC, Intel Xeon).", "dielectric-dependent hybrid single point in VASP (48 atoms): 1,735 s on 32 vCPUs (AMD EPYC)."]}